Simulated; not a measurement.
{"formula": "ScInTe3", "space_group": "Cmc2_1", "property": "surface energy and band edges", "of": {"face": "(0 1 0)", "termination": "Te, with Te at 0.99 Å and In at 1.33 Å beneath it as cut"}, "method": {"name": "r²SCAN+rVV10 on a slab, with HSE06 for the band edges that are marked so", "program": "dft", "known_error": "In our tests on ten faces, ionisation energies were on average 0.4 eV off in HSE06 and 0.8 in r²SCAN, and up to 1.1 and 1.7 too low (MgO), and seven faces' affinities 0.3 and 0.4 eV off on average, and up to 0.9 and 1.2; the surface energy is untested."}, "notes": ["Those differ slightly, which adds to the error of any difference between the runs, and can by itself fail a check.", "Layers, chains or molecules can stay where the learned potential left them, with forces under the limit, so the outer atoms' moves are unsure.", "The cut breaks no bond between nearest neighbours.", "The slab is bare and stoichiometric. A learned potential (PET-OMat) chose its cut and starting positions, from which r²SCAN+rVV10 relaxed it, with its middle held. A reconstruction may have been missed.", "The remaining notes are on the crystal's structure and ground state.", "Without spin–orbit coupling, a narrow gap in r²SCAN+rVV10 of a compound of Sb, Te, Hg or Tl can be too wide as well as too narrow.", "With spin–orbit coupling a gap in r²SCAN+rVV10 is usually too narrow, so it needn't be nearer the real one than the gap without."], "structure": {"cell": {"a": 4.281, "b": 21.829, "c": 7.065}, "sites": [["Sc", "4a", 0, 0.1675, 0], ["In", "4a", 0, 0.3809, 0.0804], ["Te", "4a", 0, 0.0582, 0.7542], ["Te", "4a", 0, 0.2683, 0.2816], ["Te", "4a", 0, 0.3964, 0.695]], "relaxed_in": "r²SCAN+rVV10", "starting_structure": "a calculated one from the Alexandria database", "slab": {"atoms": 20, "thickness_A": 21.8, "surface_cell": {"a": 4.28, "b": 7.07, "gamma": 90.0}}}, "values": {"surface_energy_J_per_m2": 0.14, "cleavage_energy_meV_per_A2": 16.9, "ionisation_energy_eV": 5.36, "electron_affinity_eV": 4.61, "ionisation_energy_hse06_eV": 5.53, "electron_affinity_hse06_eV": 4.37, "gap_at_face_eV": 0.75, "tensile_surface_stress_averaged_over_directions_N_per_m": 0.0, "outer_atoms_move_out_from_slab_middle_A": {"Te": -0.02}}, "ground_state": {"method": "r²SCAN+rVV10", "program": "dft", "energy_above_hull_meV_per_atom": 18, "magnetic_order": "none"}, "notes_on_the_results": {"notes": ["The values leave out spin–orbit coupling, which takes the crystal's gap from 0.75 to 0.48 eV, and can move both band edges."]}, "run_times": {"this_property": ["The learned potential PET-OMat, first guess at the structure, which DFT may not use (10 atoms): 12 s on 4 vCPUs (Intel Xeon).", "The learned potential PET-OMat, screening and relaxations of candidate slabs (at most 128 atoms, 14 faces): 5.2 min on 16 vCPUs (AMD EPYC).", "r²SCAN+rVV10 relaxation in a fixed cell (10 atoms, 24 k-points, cell with vacuum, 4 steps): 19 s on 4 vCPUs (AMD EPYC 9R45).", "r²SCAN+rVV10 relaxation in a fixed cell (20 atoms, 24 k-points, cell with vacuum, 5 steps): 33 s on 16 vCPUs (AMD EPYC).", "r²SCAN+rVV10 single point, 3 runs (10 atoms): from 19 s (12 k-points, cell with vacuum) to 48 s (112 k-points) on 4 vCPUs, summing to 1.7 min.", "r²SCAN+rVV10 single point (20 atoms, 28 k-points, cell with vacuum): 23 s on 16 vCPUs (AMD EPYC).", "r²SCAN+rVV10 single point with band energies (20 atoms, 28 k-points, bands at 26 k-points, cell with vacuum): 47 s on 16 vCPUs (AMD EPYC).", "r²SCAN+rVV10 single point with band energies (10 atoms, 80 k-points, bands at 1 k-point): 21 s on 4 vCPUs (AMD EPYC).", "HSE06 single point (10 atoms, 80 k-points): 17 s on 32 vCPUs (AMD EPYC).", "HSE06 single point (10 atoms, 12 k-points, cell with vacuum): 1.9 min on 16 vCPUs (AMD EPYC).", "Together these used 2.7 vCPU-hours."]}}